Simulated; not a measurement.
{"formula": "Hf2V3Ru", "space_group": "R-3m", "property": "Bader charges", "method": {"name": "r²SCAN, with Bader's analysis of the density", "program": "our DFT code", "known_error": "In our tests on over 100 crystals, our DFT code's and VASP's mean charges of an element differed by 0.01 e in the median, and by about 0.3 e at most, in perchlorates, where our DFT code's match a calculation with all the electrons."}, "notes": ["A Bader charge is not an oxidation state: in a salt it's usually smaller, and in an alloy it also counts how the atoms share the space.", "Our own script averages the atoms' charges, and gives any maximum of the density on a bond between two like atoms of a non-metal or metalloid to those atoms.", "Electrons between the atoms, as in an electride, count as an atom's unless the density has a maximum there.", "The values leave out spin–orbit coupling."], "caution": "The crystal's structure or ground state is in some doubt; see the notes after the results.", "values": {"mean_charges_e": {"Hf": 1.18, "V": -0.02, "Ru": -2.29}, "mean_basin_volumes_Å3": {"Hf": 15.3, "V": 14.2, "Ru": 23.2}}, "structure": {"cell": {"a": 5.184, "c": 12.441}, "sites": [["Hf", "6c", 0, 0, 0.375], ["V", "9d", 0.5, 0, 0.5], ["Ru", "3a", 0, 0, 0]], "relaxed_in": "r²SCAN", "starting_structure": "a calculated one from the Alexandria database"}, "ground_state": {"method": "r²SCAN", "program": "our DFT code", "energy_above_hull_meV_per_atom": 0, "magnetic_order": "none"}, "notes_on_the_results": {"notes": ["The remaining notes are on the crystal's structure and ground state.", "Learned potentials relaxed some other structures of this formula and put them higher, and DFT didn't calculate them, so one may still be lower."]}, "run_times": {"this_property": ["Our DFT code, r²SCAN single point with Bader charges (6 atoms, 1,024 k-points): 27 s on 4 vCPUs (AMD EPYC)."]}}